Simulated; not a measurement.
{"formula": "SrYAgTe2S", "space_group": "Cmcm", "property": "Seebeck coefficient against doping and temperature", "of": {"carriers": "holes"}, "method": {"name": "Boltzmann equation at a constant relaxation time, on r²SCAN's bands with spin–orbit coupling and without rVV10", "program": "The DFT code and BoltzTraP2 26.3.1", "known_error": "In our only tests with gaps over 1 eV in r²SCAN, on three oxides and TiCoSb, whose gaps reach 2.2 eV, it fell short of all 14 measured coefficients, typically by a third. Our checks add no k-points between the lines that a note describes, so a value can occasionally be off by several times what they show, above all where many bands cross near an edge, as in a supercell."}, "notes": ["Each mass is that of one parabolic band with as many holes and the same conductivity or Seebeck coefficient.", "The values without an axis are for grains of all orientations side by side.", "While one sign of carrier conducts, the coefficient depends on how the relaxation time changes with energy, and not on its length. The second set of values has scattering in proportion to the density of states, which in doped crystals missed measurements by more, nearly always falling short, and sometimes had the wrong sign.", "The highest power factor is sought among the dopings of 10¹⁷ to 10²¹ per cm³ that give the coefficient the carriers' own sign, and leave the Fermi level within 0.5 eV of the gap.", "Doping only moves the Fermi level in the static crystal's bands, which is crude at 10²¹ per cm³. Phonon drag and polarons are left out, and whether the crystal can be so doped or so heated isn't calculated.", "The remaining notes are on the crystal's structure and ground state.", "r²SCAN+rVV10 puts Cu's and Ag's filled d levels too high, so such a compound's gap is typically 0.6 to 1.1 eV too narrow, and can close.", "With spin–orbit coupling a gap in r²SCAN+rVV10 is usually too narrow, so it needn't be nearer the real one than the gap without."], "caution": "Some of these results are doubtful; see the notes after them.", "structure": {"cell": {"a": 4.334, "b": 14.421, "c": 10.567}, "sites": [["Ag", "4c", 0, 0.4815, 0.25], ["Sr", "4c", 0, 0.7283, 0.25], ["Y", "4a", 0, 0, 0], ["Te", "8f", 0, 0.353, 0.0559], ["S", "4c", 0, 0.0768, 0.25]], "relaxed_in": "r²SCAN+rVV10", "starting_structure": "a calculated one from the Open Quantum Materials Database"}, "values": {"net_doping_per_cm3": [1e+18, 1e+19, 1e+20, 1e+21], "seebeck_coefficient_microvolt_per_K": {"300 K": [435, 252, 123, 24], "600 K": [565, 369, 189, 53], "900 K": [612, 426, 236, 83]}, "seebeck_coefficient_with_scattering_by_density_of_states_microvolt_per_K": {"300 K": [339, 156, 61, -2], "600 K": [468, 275, 122, 4], "900 K": [524, 345, 167, 18]}, "seebeck_coefficient_by_axis_microvolt_per_K": {"a": {"300 K": [433, 250, 125, 20], "600 K": [565, 370, 190, 45], "900 K": [609, 424, 233, 73]}, "b": {"300 K": [455, 270, 126, 28], "600 K": [575, 378, 194, 57], "900 K": [623, 433, 240, 85]}, "c": {"300 K": [384, 198, 66, 44], "600 K": [499, 304, 137, 116], "900 K": [554, 397, 225, 188]}}, "conductivity_over_relaxation_time_1e18_per_ohm_m_s": {"300 K": [0.056, 0.54, 4.7, 33], "600 K": [0.048, 0.47, 4.5, 32], "900 K": [0.043, 0.42, 4.1, 30]}, "conductivity_over_relaxation_time_by_axis_1e18_per_ohm_m_s": {"a": {"300 K": [0.093, 0.89, 7.8, 53], "600 K": [0.079, 0.78, 7.4, 51], "900 K": [0.071, 0.7, 6.7, 47]}, "b": {"300 K": [0.058, 0.57, 5.7, 43], "600 K": [0.055, 0.55, 5.4, 41], "900 K": [0.052, 0.51, 5.0, 38]}, "c": {"300 K": [0.017, 0.15, 0.77, 3.0], "600 K": [0.0089, 0.085, 0.6, 3.4], "900 K": [0.0063, 0.06, 0.51, 4.1]}}, "undoped_seebeck_coefficient_microvolt_per_K": {"600 K": 7, "900 K": -10}, "undoped_seebeck_coefficient_with_scattering_by_density_of_states_microvolt_per_K": {"600 K": -187, "900 K": -185}, "undoped_seebeck_coefficient_by_axis_microvolt_per_K": {"a": {"600 K": 5, "900 K": -36}, "b": {"600 K": 214, "900 K": 186}, "c": {"600 K": -543, "900 K": -448}}, "undoped_conductivity_over_relaxation_time_1e18_per_ohm_m_s": {"600 K": 0.00012, "900 K": 0.0072}, "undoped_conductivity_over_relaxation_time_by_axis_1e18_per_ohm_m_s": {"a": {"600 K": 0.0002, "900 K": 0.012}, "b": {"600 K": 0.00012, "900 K": 0.007}, "c": {"600 K": 4.4e-05, "900 K": 0.0024}}, "undoped_carriers_of_each_sign_per_cm3": {"600 K": 1200000000000000.0, "900 K": 8.1e+16}, "fermi_level_below_the_valence_band_top_eV": {"300 K": [-0.06, 0.01, 0.1, 0.36], "600 K": [-0.19, -0.07, 0.07, 0.35], "900 K": [-0.35, -0.17, 0.02, 0.32]}, "conductivity_mass_in_electron_masses": {"300 K": [0.51, 0.53, 0.59, 0.85], "600 K": [0.59, 0.6, 0.63, 0.89], "900 K": [0.66, 0.67, 0.69, 0.95]}, "seebeck_mass_in_electron_masses": {"300 K": [0.64, 0.69, 1.0, 0.81], "600 K": [0.87, 0.88, 0.94, 0.89], "900 K": [0.92, 0.92, 0.93, 0.97]}, "highest_power_factor_over_relaxation_time_1e10_W_per_m_K2_s": {"300 K": 7.3, "600 K": 17, "900 K": 26}, "doping_at_that_power_factor_per_cm3": {"300 K": 1e+20, "600 K": 2e+20, "900 K": 3e+20}, "seebeck_coefficient_at_that_power_factor_microvolt_per_K": {"300 K": 109, "600 K": 151, "900 K": 160}, "gap_of_these_bands_eV": 1.06}, "ground_state": {"method": "r²SCAN+rVV10", "program": "dft", "energy_above_hull_meV_per_atom": 55, "magnetic_order": "none"}, "notes_on_the_results": {"notes": ["The undoped crystal's own electrons and holes change the coefficient by 10 μV/K or more up to 10¹⁸ per cm³ at 900 K, and the second set's often at heavier doping and lower temperature too. Those values hang on the gap, and on giving electrons and holes the same relaxation time. r²SCAN usually makes a gap too narrow. HSE06 gives these bands a gap of 1.39 eV.", "The bands have a gap of 1.06 eV, against a gap of 1.22 eV without spin–orbit coupling.", "Within 0.3 eV of their top, the valence bands have maxima at Γ (one valley) and at Γ (one valley, 0.08 eV lower).", "The sums count the calculated bands' states within 1.2 eV of the band edges, with BoltzTraP2's limit on the Fermi function's argument (fd._FD_XMAX) set to 60. For the second set, our script finds the mean squared velocity at each energy in bins of 0.005 meV, on up to eight randomly shifted k-meshes.", "BoltzTraP2 interpolated the bands from 331 k-points that symmetry leaves distinct, and misses further points near the edges by about 1 meV. The crystal's lattice planes lie up to 10.6 Å apart, so each k-point near a band edge was put on a line of 12 across the zone, at right angles to those planes. As a check, the sums were repeated with lines of half as many, and with a Fourier series that is smoother from one line to the next, each time with other random shifts. That changes the given tables of Seebeck coefficients and conductivities by 3% or less, with a coefficient's size taken as at least 86 μV/K and at most 500.", "The undoped values hang on the gap, and the coefficient above all on the assumption that electrons and holes have the same relaxation time. At 600 K the two sets disagree even in its sign, so the bands alone don't settle it. At 600 and 900 K they hold only for a perfect crystal, since a real one's defects can outnumber so few carriers. At 300 K so few carriers cross the gap that they aren't given."]}, "run_times": {"this_property": ["r²SCAN single point, 2 runs (12 atoms): 13 s (48 k-points) and 17 s (120 k-points) on 4 vCPUs (AMD EPYC).", "r²SCAN single point with band energies (12 atoms, 48 k-points, bands at 52 k-points): 10 s on 16 vCPUs (AMD EPYC).", "r²SCAN single point with band energies (12 atoms, 48 k-points, bands at 13 k-points): 12 s on 4 vCPUs (AMD EPYC).", "r²SCAN+SOC single point with band energies, 3 runs (12 atoms, 48 k-points): from 30 s (bands at 28 k-points) to 64 s (bands at 80 k-points) on 16 vCPUs (Intel Xeon), summing to 2.5 min.", "r²SCAN+SOC single point with band energies (12 atoms, 48 k-points, bands at 190 k-points): 94 s on 16 vCPUs (Intel Xeon).", "BoltzTraP2, band interpolation and Boltzmann transport, 3 runs (12 atoms, 9 bands): from 7 s (331 irreducible k-points) to 8 s (253 irreducible k-points) on 4 vCPUs (AMD EPYC), summing to 23 s.", "BoltzTraP2, band interpolation and search for valleys (12 atoms, 9 bands, 147 irreducible k-points): 2 s on 4 vCPUs (Intel Xeon).", "Together these used 73 vCPU-minutes."]}}